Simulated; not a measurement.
{"series": "Core levels after a step on several surfaces: first SiMe₂(NMe₂)₂ binds at X–H and loses NMe₂ as HNMe₂; and in this step H₂O replaces the grafted group's NMe₂ with OH, releasing HNMe₂", "what_changes": "the surface", "about": "These values are gathered from the members' own records, and the series may have further members that aren't given here. A pair of members is compared in the methods that have both. The methods disagree on it if two put it in opposite orders, each by more than any stated margin, and it's otherwise too close to tell if one is within that margin. Signs are counted likewise. A percentage is null where the mean size is within the margin. Agreement between methods doesn't show that they're right.", "quantities": [{"quantity": "Si 2p3/2 binding energy from the clean face's vacuum level, in eV", "methods_and_checks": ["Plane-wave PAW DFT in VASP 6.6.1, as the difference of total energies with and without a core hole, corrected on a surface for the hole's periodic images. Each functional takes the same structure, which r²SCAN+rVV10 in our DFT code relaxed, mostly from a learned potential's proposal. Each element's binding energies are tied to one measured line, so the functionals' agreement on their size shows little, and it's their changes between members that test them. The runs have a frozen core, and on our test molecules r²SCAN's 2p shifts of Al, Si, P and S were on average 6 to 7% larger than all-electron PySCF's, by up to 0.6 eV, and some metals' were off by as large a share or more. A small shift whose initial- and final-state parts nearly cancel can be off by a larger one. A member with unlike atoms of an element gives the sort that its note names. Unless the quantity names an element, that atom can be of another element from one member to the next, as the one that binds comes first. Outside metals each face has its own zero, its vacuum level, so a change of binding energy between faces includes that of their potentials, and spectra wouldn't show it as it stands. Members can differ in their site and coverage, and their own records have the known errors."], "members": [{"member": "amorphous SiO₂ with 4.1 OH per nm²", "note": "2p3/2 of Si in C2H7OSi, bonded to O and 2 C, and to O of the surface; its sort is unchecked against measurements", "r²SCAN": 107.42, "HSE06": 107.45, "PBEsol": 107.3}, {"member": "hydroxylated monoclinic HfO₂(-111), with 2.3 terminal OH and 2.3 bridging OH per nm²", "note": "2p3/2 of Si in C2H7OSi, bonded to O and 2 C, and to O of the surface; its sort is unchecked against measurements", "r²SCAN": 106.61, "HSE06": 106.65, "PBEsol": 106.49}, {"member": "hydroxylated α-Al₂O₃(0001), with 15.3 bridging OH per nm²", "note": "2p3/2 of Si in C2H7OSi, bonded to O and 2 C, and to O of the surface; its sort is unchecked against measurements", "r²SCAN": 105.44, "HSE06": 105.46, "PBEsol": 105.36}, {"member": "α-cristobalite SiO₂(101) with 4.9 single silanols per nm²", "note": "2p3/2 of Si in C2H7OSi, bonded to O and 2 C, and to O of the surface; its sort is unchecked against measurements", "r²SCAN": 107.24, "HSE06": 107.28, "PBEsol": 107.14}], "agreement": {"margin": 0.1, "all methods": {"on_each_member's_sign": {"agree": 4, "disagree": 0}, "on_each_pair's_order": {"agree": 6, "disagree": 0}}, "HSE06 against r²SCAN": {"on_each_member's_sign": {"agree": 4, "disagree": 0}, "on_each_pair's_order": {"agree": 6, "disagree": 0}, "mean_difference": 0.0325, "mean_absolute_difference_as_percent_of_the_mean_size": 0.0, "mean_absolute_difference_in_changes_between_members_as_percent_of_their_mean_size": 1.1}, "PBEsol against r²SCAN": {"on_each_member's_sign": {"agree": 4, "disagree": 0}, "on_each_pair's_order": {"agree": 6, "disagree": 0}, "mean_difference": -0.105, "mean_absolute_difference_as_percent_of_the_mean_size": 0.1, "mean_absolute_difference_in_changes_between_members_as_percent_of_their_mean_size": 2.1}}}, {"quantity": "O 1s binding energy from the clean face's vacuum level, in eV", "methods_and_checks": ["Plane-wave PAW DFT in VASP 6.6.1, as the difference of total energies with and without a core hole, corrected on a surface for the hole's periodic images. Each functional takes the same structure, which r²SCAN+rVV10 in our DFT code relaxed, mostly from a learned potential's proposal. Each element's binding energies are tied to one measured line, so the functionals' agreement on their size shows little, and it's their changes between members that test them. The runs have a frozen core, and on our test molecules r²SCAN's 2p shifts of Al, Si, P and S were on average 6 to 7% larger than all-electron PySCF's, by up to 0.6 eV, and some metals' were off by as large a share or more. A small shift whose initial- and final-state parts nearly cancel can be off by a larger one. A member with unlike atoms of an element gives the sort that its note names. Unless the quantity names an element, that atom can be of another element from one member to the next, as the one that binds comes first. Outside metals each face has its own zero, its vacuum level, so a change of binding energy between faces includes that of their potentials, and spectra wouldn't show it as it stands. Members can differ in their site and coverage, and their own records have the known errors."], "members": [{"member": "amorphous SiO₂ with 4.1 OH per nm²", "note": "1s of O in C2H7OSi, bonded to H and Si; its sort is unchecked against measurements", "r²SCAN": 538.62, "HSE06": 538.58, "PBEsol": 538.57}, {"member": "hydroxylated monoclinic HfO₂(-111), with 2.3 terminal OH and 2.3 bridging OH per nm²", "note": "1s of O in C2H7OSi, bonded to H and Si, and to Hf of the surface; its sort is unchecked against measurements", "r²SCAN": 538.27, "HSE06": 538.24, "PBEsol": 538.19}, {"member": "hydroxylated α-Al₂O₃(0001), with 15.3 bridging OH per nm²", "note": "1s of O in C2H7OSi, bonded to H and Si; its sort is unchecked against measurements", "r²SCAN": 536.11, "HSE06": 536.06, "PBEsol": 536.11}, {"member": "α-cristobalite SiO₂(101) with 4.9 single silanols per nm²", "note": "1s of O in C2H7OSi, bonded to H and Si; its sort is unchecked against measurements", "r²SCAN": 538.06, "HSE06": 538.04, "PBEsol": 538.04}], "agreement": {"margin": 0.1, "all methods": {"on_each_member's_sign": {"agree": 4, "disagree": 0}, "on_each_pair's_order": {"agree": 6, "disagree": 0}}, "HSE06 against r²SCAN": {"on_each_member's_sign": {"agree": 4, "disagree": 0}, "on_each_pair's_order": {"agree": 6, "disagree": 0}, "mean_difference": -0.035, "mean_absolute_difference_as_percent_of_the_mean_size": 0.0, "mean_absolute_difference_in_changes_between_members_as_percent_of_their_mean_size": 1.3}, "PBEsol against r²SCAN": {"on_each_member's_sign": {"agree": 4, "disagree": 0}, "on_each_pair's_order": {"agree": 6, "disagree": 0}, "mean_difference": -0.0375, "mean_absolute_difference_as_percent_of_the_mean_size": 0.0, "mean_absolute_difference_in_changes_between_members_as_percent_of_their_mean_size": 3.5}}}, {"quantity": "C 1s binding energy from the clean face's vacuum level, in eV", "methods_and_checks": ["Plane-wave PAW DFT in VASP 6.6.1, as the difference of total energies with and without a core hole, corrected on a surface for the hole's periodic images. Each functional takes the same structure, which r²SCAN+rVV10 in our DFT code relaxed, mostly from a learned potential's proposal. Each element's binding energies are tied to one measured line, so the functionals' agreement on their size shows little, and it's their changes between members that test them. The runs have a frozen core, and on our test molecules r²SCAN's 2p shifts of Al, Si, P and S were on average 6 to 7% larger than all-electron PySCF's, by up to 0.6 eV, and some metals' were off by as large a share or more. A small shift whose initial- and final-state parts nearly cancel can be off by a larger one. A member with unlike atoms of an element gives the sort that its note names. Unless the quantity names an element, that atom can be of another element from one member to the next, as the one that binds comes first. Outside metals each face has its own zero, its vacuum level, so a change of binding energy between faces includes that of their potentials, and spectra wouldn't show it as it stands. Members can differ in their site and coverage, and their own records have the known errors."], "members": [{"member": "amorphous SiO₂ with 4.1 OH per nm²", "note": "1s of C in C2H7OSi, bonded to 3 H and Si; its sort is unchecked against measurements", "r²SCAN": 289.94, "HSE06": 289.98, "PBEsol": 289.97}, {"member": "hydroxylated monoclinic HfO₂(-111), with 2.3 terminal OH and 2.3 bridging OH per nm²", "note": "1s of C in C2H7OSi, bonded to 3 H and Si; its sort is unchecked against measurements", "r²SCAN": 289.31, "HSE06": 289.35, "PBEsol": 289.31}, {"member": "hydroxylated α-Al₂O₃(0001), with 15.3 bridging OH per nm²", "note": "1s of C in C2H7OSi, bonded to 3 H and Si; its sort is unchecked against measurements", "r²SCAN": 288.44, "HSE06": 288.46, "PBEsol": 288.48}, {"member": "α-cristobalite SiO₂(101) with 4.9 single silanols per nm²", "note": "1s of C in C2H7OSi, bonded to 3 H and Si; its sort is unchecked against measurements", "r²SCAN": 289.92, "HSE06": 289.96, "PBEsol": 289.96}], "agreement": {"margin": 0.1, "all methods": {"on_each_member's_sign": {"agree": 4, "disagree": 0}, "on_each_pair's_order": {"agree": 5, "disagree": 0, "too_close_to_tell": 1}}, "HSE06 against r²SCAN": {"on_each_member's_sign": {"agree": 4, "disagree": 0}, "on_each_pair's_order": {"agree": 5, "disagree": 0, "too_close_to_tell": 1}, "mean_difference": 0.035, "mean_absolute_difference_as_percent_of_the_mean_size": 0.0, "mean_absolute_difference_in_changes_between_members_as_percent_of_their_mean_size": 1.2}, "PBEsol against r²SCAN": {"on_each_member's_sign": {"agree": 4, "disagree": 0}, "on_each_pair's_order": {"agree": 5, "disagree": 0, "too_close_to_tell": 1}, "mean_difference": 0.0275, "mean_absolute_difference_as_percent_of_the_mean_size": 0.0, "mean_absolute_difference_in_changes_between_members_as_percent_of_their_mean_size": 2.5}}}, {"quantity": "shift from the substrate's own line, of a surface atom that the species has changed, in eV", "methods_and_checks": ["Plane-wave PAW DFT in VASP 6.6.1, as the difference of total energies with and without a core hole, corrected on a surface for the hole's periodic images. Each functional takes the same structure, which r²SCAN+rVV10 in our DFT code relaxed, mostly from a learned potential's proposal. Each element's binding energies are tied to one measured line, so the functionals' agreement on their size shows little, and it's their changes between members that test them. The runs have a frozen core, and on our test molecules r²SCAN's 2p shifts of Al, Si, P and S were on average 6 to 7% larger than all-electron PySCF's, by up to 0.6 eV, and some metals' were off by as large a share or more. A small shift whose initial- and final-state parts nearly cancel can be off by a larger one. A member with unlike atoms of an element gives the sort that its note names. Unless the quantity names an element, that atom can be of another element from one member to the next, as the one that binds comes first. Outside metals each face has its own zero, its vacuum level, so a change of binding energy between faces includes that of their potentials, and spectra wouldn't show it as it stands. Members can differ in their site and coverage, and their own records have the known errors."], "members": [{"member": "amorphous SiO₂ with 4.1 OH per nm²", "note": "1s of surface O bonded to Si, and to Si of the species; its sort is unchecked against measurements", "r²SCAN": -0.4, "HSE06": -0.41, "PBEsol": -0.38}, {"member": "hydroxylated monoclinic HfO₂(-111), with 2.3 terminal OH and 2.3 bridging OH per nm²", "note": "4f7/2 of surface Hf bonded to 6 O, and to O of the species; its sort is unchecked against measurements", "r²SCAN": 0.25, "HSE06": 0.27, "PBEsol": 0.23}, {"member": "hydroxylated α-Al₂O₃(0001), with 15.3 bridging OH per nm²", "note": "1s of surface O bonded to 2 Al, and to Si of the species; its sort is unchecked against measurements", "r²SCAN": 0.76, "HSE06": 0.77, "PBEsol": 0.73}, {"member": "α-cristobalite SiO₂(101) with 4.9 single silanols per nm²", "note": "1s of surface O bonded to Si, and to Si of the species; its sort is unchecked against measurements", "r²SCAN": -0.35, "HSE06": -0.38, "PBEsol": -0.32}], "agreement": {"margin": 0.1, "all methods": {"on_each_member's_sign": {"agree": 4, "disagree": 0}, "on_each_pair's_order": {"agree": 5, "disagree": 0, "too_close_to_tell": 1}}, "HSE06 against r²SCAN": {"on_each_member's_sign": {"agree": 4, "disagree": 0}, "on_each_pair's_order": {"agree": 5, "disagree": 0, "too_close_to_tell": 1}, "mean_difference": -0.0025, "mean_absolute_difference_as_percent_of_the_mean_size": 4.0, "mean_absolute_difference_in_changes_between_members_as_percent_of_their_mean_size": 4.2}, "PBEsol against r²SCAN": {"on_each_member's_sign": {"agree": 4, "disagree": 0}, "on_each_pair's_order": {"agree": 5, "disagree": 0, "too_close_to_tell": 1}, "mean_difference": 0.0, "mean_absolute_difference_as_percent_of_the_mean_size": 5.7, "mean_absolute_difference_in_changes_between_members_as_percent_of_their_mean_size": 5.4}}}]}